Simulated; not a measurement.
{"title": "A matched pair for the selective deposition of Mo: MoOF₄, with aniline as the inhibitor, on Mo(110) and on SiO₂", "precursor": "MoOF₄ [tetrafluorooxomolybdenum]", "inhibitor": "aniline", "co-reactant": "H₂ [hydrogen]", "series": ["Selective deposition: each precursor, after aniline, on two surfaces. The first is bare Mo(110), and the second is amorphous SiO₂ with 4.1 OH per nm²", "Selective deposition: MoOF₄ [tetrafluorooxomolybdenum], after each inhibitor, on two surfaces. The first is bare Mo(110), and the second is amorphous SiO₂ with 4.1 OH per nm²"], "method": "Plane-wave PAW DFT, on periodic slabs. Learned potentials quenched any glass and proposed the poses and paths, and r²SCAN+rVV10 refined the lowest, so it gives the structures, bond lengths and charges. The other functionals' energies are single points on those structures, with hybrids only where the slab has a gap. A lower pose or path may exist, and only a few sorts of first reaction were searched. On a layer those were up to three sorts at what is left of the surface, and one attack on the inhibitor.", "known_errors": "Such calculations failed our test of whether they predict a measured selectivity. A kinetic rule, which we fixed beforehand, turned their energies into a call of growth on one surface, on the other, or with no selectivity. It was right for 22 of 50 published cases (44%), where always saying “no selectivity” is right for 25. Of the 25 selective cases it got 6 and had 3 backwards, and it called 9 of the other 25 selective. Where all the functionals agreed it was right for 19 of 38. On 24 further cases it got 11, as does that same guess. This tests the slabs, the energies and that rule together, and says nothing of any one energy's accuracy. The simpler comparisons of rates that are given here weren't tested themselves, and neither they nor the methods' agreement should be read as a forecast of whether or where a film grows. Each surface is one small, ideal patch, which is taken to stay as it is. A rate is that of the most reactive site that was found, however scarce, so a face with few such sites can seem as reactive as one with many. Steps, grain boundaries, dirt, later reactions, the precursor's decomposition in the gas and the growth of nuclei are left out, so a ratio of first steps' rates isn't a film's selectivity. This method's transition states missed our check against measurements: r²SCAN+rVV10 put 18 of 19, mostly of small molecules on silicon and metals, lower against the gas than experiments do, and was off by 0.38 eV on average (76% of their mean size, or 3.7 decades in a rate at 250 °C), and rev-vdW-DF2 by 0.30 eV (59%). A second check judged r²SCAN+rVV10's mean errors by pass marks that we fixed beforehand. Its measurements are mostly of small molecules, and its desorptions mostly of weakly bound ones, near 200 K. The 55 free-energy barriers to desorption from metals were 22% off, mostly too high, which passes, but is no better than guessing one value for all (rev-vdW-DF2 was 30% off, mostly too low, and misses). Without Au and Ag r²SCAN+rVV10's error is 32%, which would miss. The 31 on bare oxides and graphite were 18% off, which passes (rev-vdW-DF2 was 29% off, and misses). The 20 prefactors of desorption were 1.5 decades off, mostly too high, which only just passes, but is no better than guessing one value for all. The 16 free-energy barriers to a first reaction on metals were 26% off, mostly too low, which misses (rev-vdW-DF2 was 26% off, mostly too low, and misses). The 14 free-energy barriers to a layer's decomposition on metals were 51% off, mostly too high, which misses, and is no better than guessing one value for all (rev-vdW-DF2 was 50% off, and misses). The worst was four times too high, in a perfect layer that left its fragments no free site, and 3 more layers gave no value. The 10 chances that a precursor reacts at a collision were 4.2 decades off, too high in 8, which misses, and is no better than guessing one value for all (rev-vdW-DF2 was 4.0 decades off, too high in 8, and misses). About half of those references are our estimates from the dose that saturates a face, whereas the calculation is for its best site. The 12 chances that H₂ or CH₄ reacts at a collision with a metal were 1.6 decades off, too high in 12, which passes (rev-vdW-DF2 was 1.0 decades off, too high in 10, and passes). The 43 full layers' densities were 27% off, which misses. On metals the outcome was right for 42 of 43 molecules that react on heating, and 18 of 27 that leave whole, which misses. Another 5 of its slowest cases hadn't ended. No rate was checked for a precursor of Mo, Ru or Hf, on a native oxide, or for any precursor on a layer. The SiO₂ slab isn't in its lowest form. The values here count from the slab as it was prepared, unless they say otherwise.", "definitions": "Energies are electronic ones, in eV, with no zero-point term. A binding energy, a top and a reaction energy count from the surface and the molecule apart, and are negative where they lie lower. A reaction's top is its highest saddle, or what stands in for one, and its products may lie higher still. Its barrier is that top above the whole molecule's bound state, as it's given. No barrier was searched between that state and the gas or a path's start, so the desorption barrier is taken as the binding's size. A reaction's values are those of the site where its path was followed, and its product may lie lower at another. A table of the fastest reaction's rates takes each method's own fastest at each temperature. But on a layer each reaction's way in from the gas was followed too, and gives the top where it's the harder step. A layer's loss counts from the intact layer, with any co-reactant apart. It's that of one of the better-held molecules, so a weaker one may go sooner, and the last ones later. A method that has no value for it is given r²SCAN+rVV10's in the fates. Those and the uptakes are a freshly dosed layer's, before any co-reactant. A star marks what is bound to the surface, and ·H a molecule or ligand that has taken up a hydrogen.", "rates": {"about": "Rates are by transition-state theory, from each named method's energies on r²SCAN+rVV10's structures, with a value for each temperature. The spread is the range of the methods' logarithms. rev-vdW-DF2 and optB88-vdW are close kin, so their agreement shows little. Gases are ideal, with their translation, rigid rotation, symmetry number and spin. Calculated vibrations are r²SCAN+rVV10's harmonic ones, of the whole molecule and of the surface's light atoms that it engages. A small imaginary one counts as real, and any under 50 cm⁻¹ is raised to that. Vibrations from the clean face are r²SCAN+rVV10's harmonic ones for the same sort of state without the inhibitor, so they leave out any entropy that crowding takes. Estimated vibrations come from a rule of ours, which turns a gas's rigid motions into soft vibrations and is fitted to calculated ones, so their prefactors are only typical ones. On 919 calculated states, most of them outside that fit, it misses the free energy's thermal part by 12% on average (about 13-fold in a rate at 280 °C), and by far more with bulky ligands, so it's shifted to match a like calculated state where there is one. Every site is taken to cover 0.2 nm², to match the calculated one, to ignore its neighbours and to trap each molecule that strikes it while it's empty. Desorption follows from that by detailed balance. “At once” marks a constant over kT/h, about 10¹³ s⁻¹, where this theory fails and no spread is given. A reaction's rate is how fast an unreacted site is converted for good, if that were its only reaction. A product can fall back until its by-product leaves, or until a further step uses it up, which is assumed to take a second. Only the time that a site spends unreacted is counted, so a rate can exceed that step's. A layer's group that leaves as a molecule counts as lost only once it's in the gas. An H atom that splits off an arriving molecule on a metal is assumed not to return. The rate includes the wait for a molecule, so it can't exceed the collisions, and methods that all reach that limit may still differ on the barrier. Tunnelling, other conformers and a weakly bound molecule's free gliding are left out, so the spread isn't the whole error. These are single steps on an ideal face, and not rates of growth.", "celsius": [250, 400, 550], "pressures_Pa": {"precursor": 10, "inhibitor": 100, "co-reactant": 100}}, "surfaces": {"Mo(110)": {"is": "bare Mo(110)", "work_function_eV": {"r²SCAN+rVV10": 4.74}}, "SiO₂": {"is": "amorphous SiO₂ with 4.1 OH per nm²", "note": "This is one patch of 1.5 nm² of one glass, whose sites differ from each other and from other patches'. It has strained small rings, and hollows about 5 Å deep.", "slab's_band_edges_from_the_vacuum_eV": {"r²SCAN+rVV10": {"highest_filled": -8.15, "lowest_empty": -1.93}, "HSE06-D3(BJ)": {"highest_filled": -9.09, "lowest_empty": -1.75}}}}, "precursor_on_the_clean_surfaces": {"Mo(110)": {"whole_molecule": "No adsorbed state in which it stays whole is given.", "fastest_reaction_by_r²SCAN+rVV10_at_400_C": {"equation": "MoOF₄ → MoOF₃* + F*", "doubts": ["Some of these results are doubtful; see the notes after them."], "sort": "scission of its Mo–F bond", "bader_charge_of_the_gas's_atoms_at_its_end_e": -2.09, "reaction_energy_eV": {"r²SCAN+rVV10": -4.78, "rev-vdW-DF2": -4.22, "optB88-vdW": -4.32, "spread": "0.56 eV (12%)"}, "vibrations": "calculated", "notes_on_the_results": {"doubts": ["No barrier was found on the path to its product, so its rate is an upper limit.", "Its reaction energy is that of a lower form of the product, to which no way was calculated."]}}, "other_reactions": [{"equation": "MoOF₄ → MoF₄* + O*", "doubts": ["Some of these results are doubtful; see the notes after them."], "r²SCAN+rVV10": {"reaction_energy_eV": -5.01}, "notes_on_the_results": {"doubts": ["Another proposed path, which might be lower, came to nothing in DFT.", "One of its bonds parts where no saddle was located, so its saddle is that of another stage."]}}], "notes_on_the_results": {"doubts": ["No bound state of the whole molecule was found, as the poses that DFT relaxed reacted."]}}, "SiO₂": {"cell": "1.45 nm², 101 atoms before the gas, 1×1 k-points and 570 eV", "whole_molecule": {"held_by": "1 bond between its Mo and the face's O and 1 hydrogen bond between its F and the face's H", "shortest_distances_Å": {"its Mo to the face's O": 2.35, "its F to the face's H": 1.87}, "its_most_stretched_bond": "Mo–F, by 3%", "bader_charge_of_the_bound_molecule_e": -0.07, "binding_energy_eV": {"r²SCAN+rVV10": -1.06, "rev-vdW-DF2": -0.86, "optB88-vdW": -0.98, "HSE06-D3(BJ)": -0.99, "ωB97M-V": -1.02, "spread": "0.20 eV (19%)"}, "vibrations": "calculated", "desorption": {"log10_prefactor_per_second_at_400_C": 17.1, "log10_rate_constant_per_second": {"r²SCAN+rVV10": [8.1, 10.2, 11.4], "rev-vdW-DF2": [10.1, 11.7, 12.7], "optB88-vdW": [8.9, 10.7, 11.9], "HSE06-D3(BJ)": [8.8, 10.7, 11.8], "ωB97M-V": [8.5, 10.4, 11.6], "spread": [2.0, 1.5, 1.3]}}}, "fastest_reaction_by_r²SCAN+rVV10_at_400_C": {"equation": "O–H* + MoOF₄ → O–MoOF₃* + HF", "sort": "exchange of its F with the face's O–H", "lengths_at_its_top_Å": {"O–H, parting": 1.03, "H–F, forming": 1.41, "Mo–O, forming": 2.06}, "reaction_energy_with_the_by_product_in_the_gas_eV": {"r²SCAN+rVV10": -0.51, "rev-vdW-DF2": -0.34, "optB88-vdW": -0.46, "HSE06-D3(BJ)": -0.55, "ωB97M-V": -0.55, "spread": "0.21 eV (41%)"}, "desorption_barrier_of_the_by_product_eV": {"r²SCAN+rVV10": 0.29, "rev-vdW-DF2": 0.25, "optB88-vdW": 0.25, "HSE06-D3(BJ)": 0.2, "ωB97M-V": 0.18, "spread": "0.11 eV (38%)"}, "vibrations": "calculated", "log10_prefactor_per_second_at_400_C": 12.5}, "other_reactions": [{"equation": "O–H* + MoOF₄ → O–MoF₄(OH)*", "r²SCAN+rVV10": {"reaction_energy_eV": -0.4}, "notes_on_the_results": {"doubts": ["At 400 °C its product mostly falls back."]}}, {"equation": "MoOF₄ → MoOF₃* + F*, opening one of the face's Si–O bonds", "r²SCAN+rVV10": {"reaction_energy_eV": -1.48}, "notes_on_the_results": {"doubts": ["At 400 °C its product mostly falls back."]}}]}}, "inhibitor_on_the_clean_surfaces": {"Mo(110)": {"whole_molecule": {"held_by": "10 bonds between its C and the face's Mo and 1 bond between its N and the face's Mo", "shortest_distances_Å": {"its C to the face's Mo": 2.2, "its N to the face's Mo": 2.3}, "its_most_stretched_bond": "C–C, by 5%", "bader_charge_of_the_bound_molecule_e": -0.97, "binding_energy_eV": {"r²SCAN+rVV10": -3.47, "rev-vdW-DF2": -3.16, "optB88-vdW": -2.94, "spread": "0.53 eV (15%)"}, "vibrations": "calculated", "desorption": {"log10_prefactor_per_second_at_400_C": 18.8, "log10_rate_constant_per_second": {"r²SCAN+rVV10": [-14.3, -6.9, -2.2], "rev-vdW-DF2": [-11.3, -4.6, -0.3], "optB88-vdW": [-9.2, -2.9, 1.0], "spread": [5.1, 4.0, 3.2]}}}, "fastest_reaction_by_r²SCAN+rVV10_at_400_C": {"equation": "aniline → NHPh* + H*, by N–H scission", "doubts": ["Some of these results are doubtful; see the notes after them."], "sort": "scission of its N–H bond", "lengths_at_its_top_Å": {"N–H, parting": 1.4}, "bader_charge_of_the_gas's_atoms_at_its_end_e": -1.69, "reaction_energy_eV": {"r²SCAN+rVV10": -3.72, "rev-vdW-DF2": -3.34, "optB88-vdW": -3.16, "spread": "0.56 eV (15%)"}, "vibrations": "calculated", "log10_prefactor_per_second_at_400_C": 13.5, "notes_on_the_results": {"doubts": ["By r²SCAN+rVV10 at 400 °C its H could return within a second, so its rate holds only if that H is carried off.", "Its reaction energy is that of a lower form of the product, to which no way was calculated."]}}, "other_reactions": [{"equation": "aniline → C₆H₆N* + H*, by C–H scission", "r²SCAN+rVV10": {"reaction_energy_eV": -3.48}}]}, "SiO₂": {"cell": "1.45 nm², 101 atoms before the gas, 1×1 k-points and 540 eV", "whole_molecule": {"held_by": "1 hydrogen bond between its N and the face's H", "shortest_distances_Å": {"its N to the face's H": 1.73}, "bader_charge_of_the_bound_molecule_e": 0.11, "binding_energy_eV": {"r²SCAN+rVV10": -1.13, "rev-vdW-DF2": -1.03, "optB88-vdW": -1.3, "HSE06-D3(BJ)": -1.16, "ωB97M-V": -1.17, "spread": "0.27 eV (24%)"}, "vibrations": "calculated", "desorption": {"log10_prefactor_per_second_at_400_C": 17.1, "log10_rate_constant_per_second": {"r²SCAN+rVV10": [7.5, 9.6, 11.0], "rev-vdW-DF2": [8.5, 10.4, 11.6], "optB88-vdW": [5.8, 8.4, 9.9], "HSE06-D3(BJ)": [7.2, 9.4, 10.8], "ωB97M-V": [7.1, 9.4, 10.8], "spread": [2.7, 2.0, 1.7]}}}, "fastest_reaction_by_r²SCAN+rVV10_at_400_C": {"equation": "OH* + aniline → NHPh* + H₂O", "doubts": ["Some of these results are doubtful; see the notes after them."], "sort": "condensation of its N–H with the face's O–H group", "lengths_at_its_top_Å": {"N–H, parting": 1.34, "O–H, parting": 1.34, "Si–N, forming": 1.85, "H–O, forming": 1.18}, "desorption_barrier_of_the_by_product_eV": {"r²SCAN+rVV10": 0.5, "rev-vdW-DF2": 0.38, "optB88-vdW": 0.46, "HSE06-D3(BJ)": 0.39}, "vibrations": "calculated", "log10_prefactor_per_second_at_400_C": 11.8, "notes_on_the_results": {"doubts": ["An approximate top stands in for its transition state, so its rate is rough.", "Its top is a saddle that a separate search of ours found, and wasn't converged again here."]}}, "other_reactions": [{"equation": "aniline → NHPh* + H*, by N–H scission, opening one of the face's Si–O bonds", "r²SCAN+rVV10": {"reaction_energy_eV": -0.46}, "notes_on_the_results": {"doubts": ["At 400 °C its product mostly falls back."]}}]}}, "inhibitor_layers": {"Mo(110)": {"form": "a layer of C₆H₆N from aniline, held by N–Mo and C–Mo bonds (aniline → C₆H₆N* + ½ H₂)", "molecules_in_the_cell": 4, "molecules_per_nm2": 2.6, "height_Å": 2.8, "bonds_to_the_face": {"N–Mo": {"for_each_molecule": 2.2, "mean_Å": 2.29}, "C–Mo": {"for_each_molecule": 9.5, "mean_Å": 2.43}}, "share_of_the_face_hidden_from_above": 0.93, "energy_of_adding_the_first_eV": {"r²SCAN+rVV10": -3.3, "rev-vdW-DF2": -3.06, "optB88-vdW": -2.84, "spread": "0.46 eV (14%)"}, "loss_by_H₂": {"equation": "C₆H₆N* + H₂ → aniline + H*", "doubts": ["Some of these results are doubtful; see the notes after them."], "note": "In r²SCAN+rVV10 its top is crossed far faster than this, and the rate is set by the escape of what leaves.", "reaction_energy_with_the_by_product_adsorbed_eV": {"r²SCAN+rVV10": -0.27, "rev-vdW-DF2": -0.11, "optB88-vdW": -0.04, "spread": "0.23 eV (85%)"}, "reaction_energy_with_the_by_product_in_the_gas_eV": {"r²SCAN+rVV10": 2.42, "rev-vdW-DF2": 2.2, "optB88-vdW": 2.02, "spread": "0.40 eV (17%)"}, "the_same_with_the_product_settled_to_a_lower_form_which_the_rates_do_not_use_eV": {"r²SCAN+rVV10": 2.03, "rev-vdW-DF2": 1.83, "optB88-vdW": 1.66, "spread": "0.37 eV (18%)"}, "vibrations": "calculated", "notes_on_the_results": {"doubts": ["A stretch of its way has no located saddle, and a higher one may lie there.", "One of its bonds parts where no saddle was located, so its saddle is that of another stage.", "The layer is crowded, in that its weakest molecule gains 0.5 eV less than a lone one in r²SCAN+rVV10. Any one molecule's loss can relieve that, so a fast loss may only thin the layer."]}}}, "SiO₂": {"form": "a layer of C₆H₆N from aniline, held by N–Si bonds, in place of some of the face's OH (aniline + OH* → C₆H₆N* + H₂O)", "molecules_in_the_cell": 5, "molecules_per_nm2": 3.4, "height_Å": 3.9, "bonds_to_the_face": {"N–Si": {"mean_Å": 1.7}}, "hydrogen_bonds": {"the face's O–H to its N": {"for_each_molecule": 0.2, "mean_Å": 1.78}, "its N–H to the face's O": {"for_each_molecule": 0.2, "mean_Å": 2.17}}, "share_of_the_face_hidden_from_above": 0.81, "widest_opening_from_above_Å": 3.2, "widest_opening_with_one_missing_Å": 4.3, "energy_of_adding_the_first_eV": {"r²SCAN+rVV10": 0.11, "rev-vdW-DF2": 0.12, "optB88-vdW": -0.07, "HSE06-D3(BJ)": -0.05, "ωB97M-V": 0.0, "spread": "0.19 eV (173%)"}, "notes_on_the_results": {"doubts": ["By r²SCAN+rVV10 this form wouldn't be taken up in 100 s at 100 Pa and then stay for a second, between 100 and 300 °C, so the layer may not form.", "At 200 °C, with the inhibitor at 100 Pa and what it gives off at 0.1 Pa, this layer's free energy is about 0.4 eV a cell above that of a layer of 1 molecule, by r²SCAN+rVV10 and a lone molecule's thermal terms. So it would fill only with more of the inhibitor, or less of that gas."]}}}, "precursor_on_a_full_layer": {"Mo(110)": {"doubts": ["Some of these results are doubtful; see the notes after them."], "whole_molecule": {"held_by": "the charge that it has traded with the surface, with hydrogen bonding of its F to an inhibitor's H", "shortest_distances_Å": {"its F to an inhibitor's H": 1.81}, "height_of_its_Mo_above_the_undisturbed_layer's_highest_heavy_atom_Å": 2.9, "bader_charge_of_the_bound_molecule_e": -0.89, "binding_energy_eV": {"r²SCAN+rVV10": -1.83, "rev-vdW-DF2": -1.45, "optB88-vdW": -1.68, "spread": "0.38 eV (21%)"}, "vibrations": "estimated", "desorption": {"log10_prefactor_per_second_at_400_C": 15.9, "log10_rate_constant_per_second": {"r²SCAN+rVV10": [-0.4, 3.3, 5.6], "rev-vdW-DF2": [3.3, 6.1, 7.9], "optB88-vdW": [4.4, 6.5]}}}, "fastest_reaction_by_r²SCAN+rVV10_at_400_C": {"equation": "[C₆H₅N]H* + MoOF₄ → [C₆H₅N]MoOF₃* + HF, where the inhibitor's group is in square brackets", "sort": "an attack at the inhibitor's own N–H", "lengths_at_its_top_Å": {"N–H, parting": 1.51, "H–F, forming": 1.01, "Mo–N, forming": 2.19}, "reaction_energy_with_the_by_product_in_the_gas_eV": {"r²SCAN+rVV10": -0.31, "rev-vdW-DF2": -0.17, "optB88-vdW": -0.28, "spread": "0.14 eV (45%)"}, "desorption_barrier_of_the_by_product_eV": {"r²SCAN+rVV10": 0.7, "rev-vdW-DF2": 0.62, "optB88-vdW": 0.68, "spread": "0.08 eV (11%)"}, "vibrations": "estimated", "log10_prefactor_per_second_at_400_C": 12.0}, "note_on_the_rates": "They take the molecule to wait as the bound ion, whose coverage isn't known. An empty site's rate, which is an upper limit, has a log10 of -1.1 at 400 °C in r²SCAN+rVV10.", "other_reactions": [{"equation": "MoOF₄ → MoOF₃* + F*", "doubts": ["Some of these results are doubtful; see the notes after them."], "r²SCAN+rVV10": {"reaction_energy_eV": -1.64}, "notes_on_the_results": {"doubts": ["At 400 °C its product mostly falls back.", "The search moved inhibitors by up to 2.4 Å across the face, and the energies include that. No barrier to those moves was calculated, so the layer may block more than this shows."]}}, {"equation": "MoOF₄ → MoF₄* + O*", "doubts": ["Some of these results are doubtful; see the notes after them."], "r²SCAN+rVV10": {"reaction_energy_eV": -1.55}, "notes_on_the_results": {"doubts": ["At 400 °C its product mostly falls back.", "Its saddle wasn't followed down to the reactants and the products."]}}], "notes_on_the_results": {"doubts": ["The bound precursor is partly or wholly an ion, with no bond to the face or the layer. Such ions repel, so this binding holds only for about one to a cell, and doesn't show that they would fill the sites. No hybrid checked that transfer of charge, which semilocal functionals tend to overstate."]}}, "SiO₂": "It wasn't calculated, since this layer isn't shown to stay at any of these temperatures, by any of the methods."}, "precursor_on_a_layer_with_one_molecule_missing": {"Mo(110)": {"not_searched": ["No further reaction was searched, since in the learned potential the precursor reacts freely with the face itself."], "whole_molecule": {"held_by": "bonding of its Mo to the face's Mo, bonding of its O to the face's Mo, bonding of its F to the face's Mo and hydrogen bonding of its F to an inhibitor's H", "shortest_distances_Å": {"its O to the face's Mo": 2.08, "its Mo to the face's Mo": 2.58}, "height_of_its_Mo_above_the_undisturbed_layer's_highest_heavy_atom_Å": -0.1, "bader_charge_of_the_bound_molecule_e": -2.15, "binding_energy_eV": {"r²SCAN+rVV10": -4.89, "rev-vdW-DF2": -4.25, "optB88-vdW": -4.36, "spread": "0.64 eV (13%)"}, "vibrations": "estimated", "desorption": {"log10_prefactor_per_second_at_400_C": 17.2, "log10_rate_constant_per_second": {"r²SCAN+rVV10": [-28.8, -18.5, -12.0], "rev-vdW-DF2": [-22.7, -13.8, -8.1], "optB88-vdW": [-23.8, -14.6, -8.8], "spread": [6.1, 3.9]}}}, "other_reactions": [{"equation": "MoOF₄ → its products* (Mo–F parted)", "doubts": ["Some of these results are doubtful; see the notes after them."], "r²SCAN+rVV10": {"reaction_energy_eV": -4.84}, "notes_on_the_results": {"doubts": ["No barrier was found.", "At 400 °C its product mostly falls back.", "That nothing hinders its way from the gas is the learned potential's finding alone."]}}]}, "SiO₂": "It wasn't calculated, since this layer isn't shown to stay at any of these temperatures, by any of the methods."}, "comparison": {"about": "These are calculated steps on ideal slabs, and no forecast of whether or where a film grows, even where the methods agree. A rule that we built on such steps called 22 of 50 published cases of selective deposition rightly (44%), where always saying “no selectivity” gets 25. What follows comes from the same states as the rates above. The precursor's uptake is how often an empty site gains it for at least a second. Where the bound molecule stays that long, every collision is assumed to count, less any that a calculated saddle before that state turns back. Otherwise it's the collisions times the chance of its likeliest reaction that leaves its central atom there. It has a range where a product can fall back or carry that atom off, or where the whole molecule, if it ignored its neighbours, would fill most sites but leaves within a second, as the further step that uses that state up takes a second or no time. Where r²SCAN+rVV10 has a by-product leave within that second, its calculated exit is the further step, and gives no range. By our own criterion the inhibitor stays where a lone molecule takes the layer's form within 100 s at 100 Pa, and then can't return to the gas within a second. A form that loses an H to a metal, or an acidic one to a bare metallic nitride's N or a metal's adsorbed O (whose hop to the metal is assumed), stays instead unless it's over 0.2 eV uphill in free energy, with that H adsorbed or gone as H₂ at 0.1 Pa, and always where we lack the H's energy. The layer is then taken to be complete, unless heat removes one of its molecules, or takes one over the top of a scission on a metal (other than a β hydrogen's), within a second, which may only thin it, and the precursor then has no rate. Nor has it where a form that wouldn't last crosses such a top, or loses one of two fragments other than H, sooner than it returns to the gas. Otherwise, where no form stays the surface is taken to be clean, though a few molecules may still break there, and where only another form does, whose layer wasn't calculated, the precursor has no rate. A layer is full by our own cut-off on what a further molecule gains, and a missing molecule's site is as it was before the inhibitor came. Further bonds, cross-links and reactions of a molecule's leftover ligands are left out, and only a few sorts of loss were searched. A form that has given off a by-product is assumed not to return, though on a hydroxylated oxide it might, by taking a neighbouring OH's proton.", "the_inhibitor's_fate": {"Mo(110)": {"note": "These leave out its decomposition, which has no calculated rate.", "r²SCAN+rVV10": ["stays unless it decomposes", "stays unless it decomposes", "stays unless it decomposes"], "rev-vdW-DF2": ["stays unless it decomposes", "stays unless it decomposes", "stays unless it decomposes"], "optB88-vdW": ["stays unless it decomposes", "stays unless it decomposes", "stays unless it decomposes"]}, "SiO₂": {"r²SCAN+rVV10": ["reacts too slowly to stay", "reacts too slowly to stay", "reacts too slowly to stay"], "rev-vdW-DF2": ["reacts too slowly to stay", "reacts too slowly to stay", "reacts too slowly to stay"], "optB88-vdW": ["reacts too slowly to stay", "reacts too slowly to stay", "reacts too slowly to stay"], "HSE06-D3(BJ)": ["reacts too slowly to stay", "reacts too slowly to stay", "reacts too slowly to stay"], "ωB97M-V": ["reacts too slowly to stay", "reacts too slowly to stay", "reacts too slowly to stay"]}}, "log10_of_the_precursor's_uptake_on_Mo(110)_over_that_on_SiO₂": {"without the inhibitor": {"r²SCAN+rVV10": [0.0], "rev-vdW-DF2": [0.7, 1.5, 2.1], "optB88-vdW": [0.1, 0.8, 1.5]}}, "at_400_C": {"the inhibitor": "By r²SCAN+rVV10, on Mo(110) the inhibitor stays unless it decomposes, and on SiO₂ it reacts too slowly to stay. On Mo(110) no rate is given for the layer's loss by heat. On SiO₂ the inhibitor would react in about 10^3.9 s, so a longer dose or a slightly lower barrier would leave some of it. On SiO₂ the inhibitor's own barrier is rough, as its top is no saddle. The film's own surface is like Mo(110), so in this model further doses of the inhibitor would fare on the film as they do there.", "without the inhibitor": "By r²SCAN+rVV10, on Mo(110) the precursor is taken up by reacting (MoOF₄ → MoOF₃* + F*), at about 10^4 s⁻¹. On Mo(110) DFT didn't search for a barrier on the way to that path's start, so the rate may be too high. On SiO₂ the precursor is taken up by reacting (O–H* + MoOF₄ → O–MoOF₃* + HF), at about 10^4 s⁻¹. Its calculated uptake is within tenfold on the two by r²SCAN+rVV10 and optB88-vdW, but at least tenfold faster on Mo(110) by rev-vdW-DF2. It's over 1 s⁻¹ on both by all 3 methods."}}, "run_times": {"about": "Measured hours of all the calculations that this pair draws on, most of which other records share. A card is a GPU.", "programs": ["dft", "dft", "PET-MAD-S 1.6.0", "simple-dftd3 1.7"], "r²SCAN+rVV10": {"core_hours": 1196.75, "card_hours": 0.94}, "rev-vdW-DF2": {"core_hours": 158.17}, "optB88-vdW": {"core_hours": 152.08}, "HSE06-D3(BJ)": {"core_hours": 2.79, "card_hours": 0.14}, "ωB97M-V": {"core_hours": 7.07, "card_hours": 0.26}, "searches, and other runs": {"core_hours": 459.65, "card_hours": 0.29}}}